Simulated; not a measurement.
{"formula": "Ba3FeO5", "space_group": "Pnma", "property": "relaxed structure and formation energy", "method": {"name": "r²SCAN+U (U = 2.5 eV on Fe)", "program": "dft", "known_error": "On oxides and halides with a U in our tests, it missed measured formation enthalpies by 0.03 eV per atom and volumes by 1% on average. Its competing phases and elements may have used one too. Put on one zero, their energies agreed within 0.13 meV per atom in nine of ten, but about one magnetic run in fifty ended in another state."}, "notes": ["A learned potential took the relaxation's first steps, and DFT finished it. No distortion of lower symmetry was looked for, except any that an order of spins or orbitals brings, so the crystal may be unstable against one.", "The hull is built from a list of measured and predicted phases of these elements, in the same method. Most of those were relaxed by a learned potential and then loosely by DFT, which in a few left the potential's cell as it was.", "The energies of the metals with a U, and of O₂, F₂ and Cl₂, each have a shift that is fitted to measured formation enthalpies.", "A label such as Ba1 counts that element's sites, in the structure's order.", "The formation energy is relative to bcc Ba, Fe's fitted energy and O₂'s fitted energy.", "A real form can lie above another if it is made at high pressure or temperature. DFT can also misrank two forms, as r²SCAN puts rutile above anatase, and hcp Co above bcc.", "Its gap is called direct or indirect in the zone of the magnetic cell, which is twice as large as the crystal's primitive cell and folds its bands.", "In our tests on oxides, the gap in r²SCAN with a U missed measured ones by 0.5 eV on average, and was about as often too wide as too narrow.", "r²SCAN+U can choose the wrong magnetic order, or give one to a crystal that really has none."], "caution": "Some of these results are doubtful; see the notes after them.", "structure": {"cell": {"a": 10.433, "b": 8.344, "c": 7.263}, "sites": [["Ba", "4c", 0.0276, 0.25, 0.1235], ["Ba", "8d", 0.1823, 0.0266, 0.5762], ["Fe", "4c", 0.407, 0.25, 0.8007], ["O", "4c", 0.0032, 0.25, 0.4974], ["O", "4c", 0.2341, 0.25, 0.8401], ["O", "4c", 0.2824, 0.25, 0.3387], ["O", "8d", 0.0644, 0.5546, 0.2137]], "relaxed_in": "r²SCAN+U (U = 2.5 eV on Fe)", "before_relaxation": {"source": "a calculated one from the Materials Project", "space_group": "Pnma", "cell": {"a": 10.489, "b": 8.357, "c": 7.288}, "sites": [["Ba", "4c", 0.0285, 0.25, 0.1211], ["Ba", "8d", 0.1816, 0.0249, 0.5774], ["Fe", "4c", 0.407, 0.25, 0.8014], ["O", "4c", 0.0021, 0.25, 0.4981], ["O", "4c", 0.2356, 0.25, 0.8403], ["O", "4c", 0.2808, 0.25, 0.333], ["O", "8d", 0.0642, 0.5561, 0.2139]]}}, "values": {"formation_energy_eV_per_atom": -2.5, "energy_above_hull_meV_per_atom": 22, "band_gap_eV": 0.31, "gap_is_direct": true, "least_direct_gap_eV": 0.31, "density_g_per_cm3": 5.75, "volume_Å3_per_atom": 17.56, "magnetic_order": "antiferromagnetic", "kind_of_order_is_decided_in_this_method": true, "net_moment_μB_per_formula_unit": 0.0, "dimensions_of_bonding": 3, "is_polar": false, "nearest_neighbours_Å": {"Fe–O": 1.77, "Ba–O": 2.57}, "neighbours": {"Ba1": "8 O at 2.57 to 3.09 Å [BaO₈ triangular dodecahedron]", "Ba2": "9 O at 2.70 to 3.06 Å", "Fe": "4 O (2 at 1.77, 1 at 1.78 and 1 at 1.83 Å) [FeO₄, with angles of 101, 103, 115 and 134°]", "O1": "1 Fe at 1.78 Å and 5 Ba (2 at 2.70, 1 at 2.73 and 2 at 3.06 Å)", "O2 and O4": "1 Fe at 1.77 to 1.83 Å and 5 Ba at 2.65 to 3.09 Å", "O3": "6 Ba at 2.57 to 3.08 Å"}, "shortest_distances_of_other_pairs_Å": {"Ba–Fe": 3.19, "Ba–Ba": 3.73}, "lowest_mixture_of_other_formulas": [{"formula": "Ba2FeO4", "space_group": "I4/mmm", "share_of_atoms": 0.778, "formation_energy_eV_per_atom": -2.434, "structure_is_by_analogy": true}, {"formula": "BaO", "space_group": "Fm-3m", "share_of_atoms": 0.222, "formation_energy_eV_per_atom": -2.833, "structure_is_from": "the Materials Project"}], "energy_above_that_mixture_meV_per_atom": 22}, "measured": ["Measured at an unlisted temperature: a = 10.301 Å, b = 8.151 Å and c = 7.611 Å (Inorganic Chemistry, 2002; COD 4318034). The relaxed volume is 1.1% smaller. In the measured cell, the relaxed fractional coordinates put the farthest atom 0.37 Å from its measured place. One Ba atom's nearest neighbours in the measured crystal include O at 2.63 Å, and in the relaxed one those two lie 2.98 Å apart, while another O has come from 3.02 to 2.73 Å."], "notes_on_the_results": {"notes": ["Through its 8 O, Ba1 shares faces with 6 Ba, edges with 6 Ba and 1 Fe, and corners with 4 Ba and 4 Fe. Through its 9 O, Ba2 shares faces with 8 Ba and 1 Fe, edges with 2 Ba and 2 Fe, and corners with 9 Ba. Through its 4 O, Fe shares faces with 2 Ba, edges with 5 Ba, and corners with 4 Ba.", "Another structure of this formula, one from our own calculations in space group I422, lies 15 meV per atom below the crystal. That structure has a formation energy of −2.516 eV per atom and 17.4 Å³ per atom, and is listed with 18 atoms in its primitive cell. On its own mesh of k-points, that structure's gap is 0.6 eV in r²SCAN+U (a full calculation may find another magnetic order, and a gap that differs by about 1 eV).", "The Ba₂FeO₄ in the mixture lies 25 meV per atom below a measured form, which is in space group P2_1/c (COD 4318033).", "The relaxed crystal is itself among the listed phases, one from the Materials Project, and the Materials Project or the COD lists a sample in its space group.", "Occupations of the d shells' natural orbitals, out of 1 for each spin, with U = 2.5 eV on Fe: Fe, majority 0.99 × 4, 0.67 and minority 0.37, 0.30, 0.28, 0.22, 0.19.", "The electrons with a U may settle in several states, and this is the lowest that a search found in this cell."]}, "run_times": {"relaxation_and_ground_state": ["The learned potential PET-OMat, first guess at the structure, which DFT may not use (36 atoms): 14 s on 4 vCPUs (AMD EPYC).", "r²SCAN+U single point, 23 runs: from 8 s (36 atoms, 36 k-points, light settings) to 66 s (72 atoms, 45 k-points, spin-polarised) on 16 vCPUs, summing to 12 min.", "r²SCAN+U search for the lowest filling of the orbitals (36 atoms, 4 k-points, spin-polarised, light settings): 88 s on 4 vCPUs (AMD EPYC).", "r²SCAN+U search for the lowest filling of the orbitals (72 atoms, 2 k-points, spin-polarised, light settings): 22 s on 16 vCPUs (AMD EPYC).", "r²SCAN+U relaxation (36 atoms, 72 k-points, spin-polarised, 9 steps): 61 s on 16 vCPUs (AMD EPYC).", "r²SCAN+U single point with band energies, 2 runs (72 atoms, 45 k-points, spin-polarised): 2.3 min (bands at 54 k-points) and 2.4 min (bands at 36 k-points) on 16 vCPUs (AMD EPYC).", "Together these used 4.8 vCPU-hours."]}}